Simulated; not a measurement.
{"formula": "Sr(OH)2", "space_group": "Pnma", "property": "Seebeck coefficient against doping and temperature", "of": {"carriers": "holes"}, "method": {"name": "Boltzmann equation at a constant relaxation time, on HSE06's bands with spin–orbit coupling, as our own script fitted them to its levels and r²SCAN's", "program": "Our DFT code and BoltzTraP2 26.3.1", "known_error": "In our only tests with gaps over 1 eV in r²SCAN, on three oxides and TiCoSb, whose gaps reach 2.2 eV, it fell short of all 14 measured coefficients, typically by a third. Our checks add no k-points between the lines that a note describes, so a value can occasionally be off by several times what they show, above all where many bands cross near an edge, as in a supercell."}, "notes": ["Each mass is that of one parabolic band with as many holes and the same conductivity or Seebeck coefficient.", "While one sign of carrier conducts, the coefficient depends on how the relaxation time changes with energy, and not on its length. The second set of values has scattering in proportion to the density of states, which in doped crystals missed measurements by more, nearly always falling short, and sometimes had the wrong sign.", "Doping only moves the Fermi level in the static crystal's bands, which is crude at 10²¹ per cm³. Phonon drag and polarons are left out, and whether the crystal can be so doped or so heated isn't calculated.", "The remaining notes are on the crystal's structure and ground state.", "The gap in r²SCAN is typically 20 to 30% too narrow, by our tests."], "caution": "Some of these results are doubtful; see the notes after them.", "structure": {"cell": {"a": 9.833, "b": 3.915, "c": 6.041}, "sites": [["Sr", "4c", 0.1602, 0.25, 0.102], ["O", "4c", 0.3737, 0.25, 0.8706], ["O", "4c", 0.3939, 0.25, 0.3473], ["H", "4c", 0.4093, 0.25, 0.1885], ["H", "4c", 0.4717, 0.25, 0.8718]], "relaxed_in": "r²SCAN", "starting_structure": "a calculated one from the Materials Project"}, "values": {"net_doping_per_cm3": [1e+18, 1e+19, 1e+20, 1e+21], "seebeck_coefficient_microvolt_per_K": {"300 K": [716, 518, 320, 130], "600 K": [794, 596, 398, 206], "900 K": [844, 646, 448, 253]}, "seebeck_coefficient_with_scattering_by_density_of_states_microvolt_per_K": {"300 K": [694, 495, 297, 99], "600 K": [751, 552, 354, 156], "900 K": [794, 596, 398, 201]}, "seebeck_coefficient_by_axis_microvolt_per_K": {"a": {"300 K": [755, 558, 368, 256], "600 K": [924, 725, 527, 329], "900 K": [null, 740, null, null]}, "b": {"300 K": [712, 513, 315, 122], "600 K": [782, 583, 385, 191], "900 K": [828, 630, 432, 236]}, "c": {"300 K": [719, 521, 323, 132], "600 K": [793, 594, 396, 202], "900 K": [842, 643, 445, 250]}}, "conductivity_over_relaxation_time_1e18_per_ohm_m_s": {"300 K": [0.0067, 0.067, 0.67, 6.2], "600 K": [0.0051, 0.051, 0.51, 4.7], "900 K": [0.0039, 0.039, 0.38, 3.6]}, "conductivity_over_relaxation_time_by_axis_1e18_per_ohm_m_s": {"a": {"300 K": [0.00045, 0.0045, 0.044, 0.45], "600 K": [0.00083, 0.0083, 0.084, 0.94], "900 K": [null, 0.011, null, null]}, "b": {"300 K": [0.011, 0.11, 1.1, 9.5], "600 K": [0.0075, 0.075, 0.75, 6.7], "900 K": [0.0053, 0.053, 0.53, 4.9]}, "c": {"300 K": [0.0091, 0.091, 0.91, 8.6], "600 K": [0.007, 0.07, 0.69, 6.4], "900 K": [0.0052, 0.052, 0.52, 4.9]}}, "fermi_level_below_the_valence_band_top_eV": {"300 K": [-0.16, -0.1, -0.04, 0.04], "600 K": [-0.37, -0.25, -0.13, 0.0], "900 K": [-0.61, -0.43, -0.25, -0.07]}, "conductivity_mass_in_electron_masses": {"300 K": [4.2, 4.2, 4.2, 4.6], "600 K": [5.5, 5.5, 5.5, 6.0], "900 K": [7.3, 7.3, 7.3, 7.8]}, "seebeck_mass_in_electron_masses": {"300 K": [5.6, 5.6, 5.5, 5.0], "600 K": [5.1, 5.1, 5.1, 5.0], "900 K": [5.0, 5.0, 5.0, 5.0]}, "highest_power_factor_over_relaxation_time_1e10_W_per_m_K2_s": {"300 K": 11, "600 K": 20, "900 K": 23}, "doping_at_that_power_factor_per_cm3": {"300 K": 6e+20, "600 K": 1e+21, "900 K": 1e+21}, "seebeck_coefficient_at_that_power_factor_microvolt_per_K": {"300 K": 171, "600 K": 206, "900 K": 253}, "gap_of_these_bands_eV": 5.92}, "ground_state": {"method": "r²SCAN", "program": "our DFT code", "energy_above_hull_meV_per_atom": 0, "magnetic_order": "none"}, "notes_on_the_results": {"notes": ["The bands are r²SCAN's, corrected by a fit to HSE06's own levels at 42 k-points. Near the edges the fit misses a point that is left out of it by about 2 meV, on average.", "The bands have a gap of 5.92 eV, against a gap of 4.78 eV in r²SCAN with spin–orbit coupling.", "Within 0.3 eV of their top, the valence bands have maxima at the zone-boundary point k = (0, 0, 0.5) (one valley, shared by 2 bands), at a point near k = (0.5, 0.32, 0) (2 valleys, 0.14 eV lower), at the zone-boundary point k = (0.5, 0.5, 0) (one valley, 0.21 eV lower), at the zone-boundary point k = (0.5, 0.5, 0) (one valley, 0.23 eV lower) and further off at other points. Here k is in the reciprocal axes of the conventional cell. Valleys with a barrier of under 15 meV between them count as one. Where two bands cross, the interpolation can make the crossing look like a valley.", "The sums count the calculated bands' states within 1.2 eV of the band edges, with BoltzTraP2's limit on the Fermi function's argument (fd._FD_XMAX) set to 60. For the second set, our script finds the mean squared velocity at each energy in bins of 0.005 meV, on up to eight randomly shifted k-meshes.", "BoltzTraP2 interpolated the bands from 344 k-points that symmetry leaves distinct, and misses further points near the edges by about 1 meV. The crystal's lattice planes lie up to 9.8 Å apart, so each k-point near a band edge was put on a line of 12 across the zone, at right angles to those planes. As a check, the sums were repeated with lines of half as many, and with a Fourier series that is smoother from one line to the next, each time with other random shifts. That changes the given tables of Seebeck coefficients and conductivities by 5% or less, with a coefficient's size taken as at least 86 μV/K and at most 500. Any that it changes by over 5%, or doesn't give, is null, as is an axis's coefficient wherever its conductivity is. So is any mass or power factor that rests on one, or itself changes by over 10%, or whose best doping isn't settled.", "The values without an axis are for grains of all orientations side by side. It can conduct under 5% as well along a as it does at best, so the coefficient there is of little use.", "The highest power factor is sought among the dopings of 10¹⁷ to 10²¹ per cm³ that give the coefficient the carriers' own sign, and leave the Fermi level within 0.5 eV of the gap. At 600 and 900 K it is still rising at one of those limits.", "The remaining notes are on the crystal's structure and ground state.", "An estimate puts this formula's other structure higher. It rests on a stored DFT result in ABINIT's r²SCAN, shifted by a fit to the scale of our DFT code's r²SCAN. Only the shift depends on a structure that a learned potential relaxed."]}, "run_times": {"this_property": ["Our DFT code, r²SCAN+SOC single point with band energies, 5 runs (20 atoms, 40 k-points): from 13 s (bands at 12 k-points) to 22 s (bands at 29 k-points) on 16 vCPUs (Intel Xeon), summing to 87 s.", "Gaussian-process model of a hybrid's correction to the bands, 3 runs: 1 to 2 s each on 4 vCPUs (Intel Xeon), summing to 5 s.", "Our DFT code, HSE06+SOC single point with band energies, 2 runs (20 atoms, 30 k-points, light settings): 1.7 min (bands at 12 k-points) and 1.9 min (bands at 18 k-points) on 16 vCPUs (Intel Xeon).", "Our DFT code, r²SCAN+SOC single point with band energies, 2 runs (20 atoms, 40 k-points, bands at 118 k-points): 74 to 87 s each on 16 vCPUs (Intel Xeon).", "BoltzTraP2, band interpolation and Boltzmann transport, 3 runs (20 atoms, 18 bands): from 22 s to 23 s (both of those: 344 irreducible k-points) on 4 vCPUs (AMD EPYC), summing to 68 s.", "BoltzTraP2, band interpolation and search for valleys (20 atoms, 18 bands, 114 irreducible k-points): 3 s on 4 vCPUs (AMD EPYC).", "Together these used 2.2 vCPU-hours."]}}